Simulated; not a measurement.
{"formula": "GeBr2F10", "space_group": "P2_1/c", "property": "large polarons", "method": {"name": "r²SCAN+rVV10, by Fröhlich's model and Feynman's solution of it, from the band masses, the Born charges and the vibrations at Γ, with the response to a field in r²SCAN", "program": "dft", "known_error": "In our tests on six simple semiconductors and halides, the electrons' coupling lay within 20% of the value that follows from measurements in five (listed by Devreese, arXiv:cond-mat/0004497) and was half of it in CuCl (whose measured phonon we took from memory), and holes, edges of d or f bands and compounds of Pb, Bi or Po weren't tested."}, "notes": ["Spin–orbit coupling is left out. Where an edge is made of the levels of Br, other than s levels, it can change that carrier's mass severalfold, and the other values change with the mass.", "Masses are in electron masses, at the polar phonons' energy from each band edge, and α is the Fröhlich coupling. The model leaves out short-range forces, which can trap a carrier whatever its α.", "Here k is in the reciprocal vectors of the cell that is given.", "The remaining notes are on the crystal's structure and ground state.", "The gap of a halide in r²SCAN+rVV10 is typically 25 to 35% too narrow, by our tests."], "values": {"electron_frohlich_coupling": 5.96, "electron_polaron_binding_meV": null, "electron_polaron_mass_m_e": null, "hole_frohlich_coupling": null, "hole_polaron_binding_meV": null, "hole_polaron_mass_m_e": null, "mean_longitudinal_polar_phonon_meV": 48}, "structure": {"cell": {"a": 5.045, "b": 12.551, "c": 6.46, "beta": 115.41}, "sites": [["Ge", "2a", 0, 0, 0], ["Br", "4e", 0.317, 0.1374, 0.6628], ["F", "4e", 0.0104, 0.1823, 0.4226], ["F", "4e", -0.0093, 0.0403, 0.7229], ["F", "4e", 0.2873, 0.5979, 0.5358], ["F", "4e", 0.2692, 0.0951, 0.1425], ["F", "4e", 0.4469, 0.7141, 0.9101]], "relaxed_in": "r²SCAN+rVV10", "starting_structure": "a calculated one from the Materials Project"}, "ground_state": {"method": "r²SCAN+rVV10", "program": "dft", "energy_above_hull_meV_per_atom": 0, "magnetic_order": "none"}, "notes_on_the_results": {"notes": ["ε∞ is 2.45 and ε₀ is 5.56, and 1/ε∞ − 1/ε₀, as a mean over directions, is 0.223. The longitudinal polar modes that screen most lie between 19 and 84 meV. One mean stands for them only roughly.", "Electrons, at the zone-boundary point k = (0.5, 0, 0): the conductivity mass is 2.3, and α uses ⟨√m⟩² = 2.3. Summed over the polar modes, α is 5.96, and with a mean phonon of 48 meV the length √(ħ/2mω) is 5.9 Å. The polaron is bound by 317 meV, and its mass is 16. The polaron's binding and mass count as no value, since so strongly coupled a carrier may well trap itself and hop, which a large polaron's model doesn't describe.", "Holes, at Γ: their bands are flat in some direction, so they have no mass, and the model doesn't apply."]}, "run_times": {"this_property": ["r²SCAN+rVV10 finite-difference Γ-point phonons with their ground state (26 atoms, 24 k-points): 2.2 min on 16 vCPUs (AMD EPYC).", "r²SCAN DFPT permittivity and Born charges with their ground state (26 atoms, 24 k-points, further k-points of its own for the field's response): 23 s on 16 vCPUs (AMD EPYC).", "r²SCAN+rVV10 single point with band energies, 2 runs (26 atoms, 24 k-points, bands at 105 k-points): 19 s each on 16 vCPUs (AMD EPYC).", "Together these used 52 vCPU-minutes."]}}